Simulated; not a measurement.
{"formula": "LiAu6In", "space_group": "P-6m2", "property": "electric field gradients and quadrupole couplings", "method": {"name": "r²SCAN", "program": "dft", "known_error": "These runs use's own PAW data, which differ from the ground state's."}, "notes": ["The gradients are for atoms at rest. Vzz is the tensor's principal value of largest size. A coupling is the size of eQVzz/h, for the isotope's tabulated quadrupole moment Q (Stone, IAEA, INDC(NDS)-0833, 2021). A site's number counts its element's sites in the structure's order.", "Spin–orbit coupling is left out, which can move the gradients at and beside Au and In. In our tests it moved some heavy elements' by next to nothing, and Bi's in Bi₂Se₃ by over half."], "caution": "Some of these results are doubtful; see the notes after them.", "structure": {"cell": {"a": 5.805, "c": 4.787}, "sites": [["Li", "1a", 0, 0, 0], ["Au", "3j", 0.5008, 0.4992, 0], ["Au", "3k", 0.8361, 0.1639, 0.5], ["In", "1d", "1/3", "2/3", 0.5]], "relaxed_in": "r²SCAN", "starting_structure": "a calculated one from the Alexandria database"}, "values": {"sites": {"Li": {"Vzz_1e21_V_per_m2": -0.04}, "Au1": {"Vzz_1e21_V_per_m2": 9.17, "asymmetry": 0.54, "Vzz_axis": "at right angles to c (towards a neighbouring Li)", "isotope": "197Au", "quadrupole_coupling_size_MHz": 121, "highest_NQR_line_MHz": 63.5}, "Au2": {"Vzz_1e21_V_per_m2": -7.4, "asymmetry": 0.06, "Vzz_axis": "at right angles to c", "isotope": "197Au", "quadrupole_coupling_size_MHz": 97.9, "highest_NQR_line_MHz": 49.0}, "In": {"Vzz_1e21_V_per_m2": 0.78, "asymmetry": 0.0, "isotope": "115In", "quadrupole_coupling_size_MHz": 14.5, "highest_NQR_line_MHz": 2.42}}}, "ground_state": {"method": "r²SCAN", "program": "dft", "energy_above_hull_meV_per_atom": 5, "magnetic_order": "none"}, "notes_on_the_results": {"notes": ["By Löwdin's projections in the DFT code, Au1's d orbitals hold 9.76 electrons, and dxy + dx²−y² − (dxz + dyz)/2 − dz² is −0.04, with z along the axis of Vzz; Au2's d orbitals hold 9.75 electrons, and dxy + dx²−y² − (dxz + dyz)/2 − dz² is −0.01, with z along the axis of Vzz. These counts move charge from anions to cations, so they compare only between sites with like neighbours, and to about 0.03 electron. A positive imbalance makes Vzz more positive, but uneven p orbitals, which aren't counted, often outweigh it.", "The gradient at Au1 and Au2 is less sure than the known error says. Those of linear gold(I) were 11 to 38% too small, and those of square-planar gold(III) up to 1.9 mm/s off, most of all where the measured one is near zero.", "At Li and In, a coarser mesh of k-points may change the gradient by up to a quarter, or by 0.04 × 10²¹ V/m² where it is small.", "At Li the asymmetry comes out as 0.00, and 7Li's coupling and highest NQR line as 0.034 and 0.017 MHz. Only Vzz is given as a value, and it shows only that the gradient is near zero, since in a metal so small a one may be mostly the k-mesh's noise."]}, "run_times": {"this_property": ["r²SCAN single point with electric field gradients (8 atoms, 3,332 k-points): 55 s on 4 vCPUs (Intel Xeon).", "r²SCAN single point with electric field gradients on a coarser k-mesh as a check (8 atoms, 1,573 k-points): 1.9 min on 4 vCPUs (Intel Xeon).", "r²SCAN single point (8 atoms, 810 k-points): 27 s on 4 vCPUs (Intel Xeon).", "Together these used 13 vCPU-minutes."]}}